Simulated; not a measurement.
{"formula": "Ba2Ir2Sn", "space_group": "C2/c", "property": "Mössbauer parameters", "of": {"nucleus": "193Ir"}, "method": {"name": "r²SCAN", "program": "dft", "known_error": "These runs use's own PAW data, which differ from the ground state's."}, "notes": ["Spin–orbit coupling is left out, which can move the gradients at and beside Ir and Sn. In our tests it moved some heavy elements' by next to nothing, and Bi's in Bi₂Se₃ by over half."], "values": {"sites": {"Ir": {"isomer_shift_mm_per_s": 1.43, "quadrupole_splitting_mm_per_s": 1.53, "Vzz_1e21_V_per_m2": 9.58, "asymmetry": 0.45, "Vzz_axis": "at 84° to its shortest bond (to Ir)"}}}, "structure": {"cell": {"a": 10.336, "b": 6.524, "c": 8.2, "beta": 101.9}, "sites": [["Ba", "8f", 0.144, 0.1331, 0.1384], ["Ir", "8f", 0.1463, 0.3461, 0.5071], ["Sn", "4e", 0, 0.583, 0.25]], "relaxed_in": "r²SCAN", "starting_structure": "a calculated one from the Alexandria database"}, "ground_state": {"method": "r²SCAN", "program": "dft", "energy_above_hull_meV_per_atom": 98, "magnetic_order": "none"}, "notes_on_the_results": {"notes": ["The parameters are for atoms at rest. Velocities are for the γ ray of 73 keV. The splitting has the sign of eQVzz, for the ground level's tabulated quadrupole moment Q of +751 mb (Stone, IAEA, INDC(NDS)-0833, 2021).", "By Löwdin's projections in the DFT code, Ir's d orbitals hold 8.13 electrons, and dxy + dx²−y² − (dxz + dyz)/2 − dz² is −0.42, with z along the axis of Vzz. These counts move charge from anions to cations, so they compare only between sites with like neighbours, and to about 0.03 electron. A positive imbalance makes Vzz more positive, but uneven p orbitals, which aren't counted, often outweigh it.", "The isomer shift is against Ir metal, from the density at the nucleus by a straight line that is fitted to the measured shifts of 7 sites. So few sites make the known error itself unsure, and five of them are complex ions, which we calculated in salts of our own choice.", "The remaining notes are on the crystal's structure and ground state.", "Spin–orbit coupling takes the ground state's density of states at the Fermi level from 0.21 to 0.15 per eV per atom."]}, "run_times": {"this_property": ["r²SCAN single point with electric field gradients (10 atoms, 1,568 k-points): 3.3 min on 16 vCPUs (Intel Xeon).", "r²SCAN single point with electric field gradients on a coarser k-mesh as a check (10 atoms, 672 k-points): 44 s on 4 vCPUs (Intel Xeon).", "r²SCAN single point (10 atoms, 300 k-points): 15 s on 16 vCPUs (AMD EPYC).", "Together these used 59 vCPU-minutes."]}}